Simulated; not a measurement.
{"formula": "Co3F8·2H2O", "space_group": "P-1", "property": "refractive index and optical absorption", "method": {"name": "r²SCAN+U by independent particles, moved to HSE06's gap, without excitons, local fields, phonons or spin–orbit coupling", "program": "dft", "known_error": "We have no test on magnets, and in our tests on 54 other crystals with direct gaps over 1.2 eV, it missed the refractive index measured below the gap by 3% on average."}, "notes": ["In a magnet one shift for all transitions is crude, and those within an ion's own shell, which colour many such crystals, are missing.", "The onsets share the error of HSE06's gap. In our tests on 44 magnetic insulators of 3d metals, HSE06 missed the measured gap, mostly an edge of absorption, by 0.7 eV on average, and was usually too wide.", "Coordinates of k are in the reciprocal axes of the conventional cell.", "The remaining notes are on the crystal's structure and ground state.", "In our tests on five chlorides and bromides, the gap in r²SCAN with a U was up to 1.5 eV too narrow. We have tested no fluoride, whose gap may be several eV too narrow.", "r²SCAN+U can choose the wrong magnetic order, or give one to a crystal that really has none.", "With a U, an order of the d orbitals can distort a crystal far more than it really does."], "caution": "The crystal's structure or ground state is in some doubt; see the notes after the results.", "structure": {"cell": {"a": 5.195, "b": 5.307, "c": 7.228, "alpha": 70.51, "beta": 71, "gamma": 89.66}, "sites": [["Co", "1a", 0, 0, 0], ["Co", "1e", 0.5, 0.5, 0], ["Co", "1f", 0.5, 0, 0.5], ["O", "2i", 0.2583, 0.7563, 0.4453], ["H", "2i", 0.108, 0.8194, 0.3948], ["H", "2i", 0.3275, 0.6168, 0.3896], ["F", "2i", 0.1533, 0.0775, 0.701], ["F", "2i", 0.1699, 0.674, 0.0558], ["F", "2i", 0.3054, 0.1955, 0.9912], ["F", "2i", 0.4212, 0.3394, 0.2862]], "relaxed_in": "r²SCAN+U (U = 2.3 eV on Co)", "starting_structure": "a calculated one from the Open Quantum Materials Database"}, "values": {"refractive_index_at_long_wavelengths": 1.66, "electronic_permittivity": 2.75, "refractive_index_at_589_nm": 1.79, "refractive_index_at_589_nm_by_polarisation": {"at 43° from a": 1.66, "at 44° from b": 1.74, "nearly perpendicular to the ab plane": 1.96}, "birefringence_at_long_wavelengths": 0.099, "birefringence_at_589_nm": 0.292, "abbe_number": null, "onset_of_direct_absorption_at_1_per_μm_eV": 1.96, "onset_above_band_gap_eV": 0.09, "onset_of_direct_absorption_at_10_per_μm_eV": 3.06, "direct_absorption_at_589_nm_per_μm": 1.7, "efficiency_of_an_ideal_solar_cell_0.5_μm_thick_by_direct_absorption_percent": 17.6}, "ground_state": {"method": "r²SCAN+U", "program": "dft", "energy_above_hull_meV_per_atom": 26, "magnetic_order": "ferrimagnetic", "kind_of_order_is_decided_in_this_method": false}, "notes_on_the_results": {"notes": ["Every transition is moved up by 0.95 eV, which makes the least direct gap 1.91 eV, as in HSE06. The band gap in HSE06 is 1.87 eV, and without a phonon or the flip of a spin nothing is absorbed between the two.", "The transition across r²SCAN+U's least direct gap, at the zone-boundary point k = (0, 0.5, 0.5), is forbidden or nearly so: its Kane energy 2|p|²/m is under 0.01 eV. No transition at that point up to 3.0 eV higher has a mean Kane energy of 1 eV.", "Some polarisation reaches 1 per μm at 1.91 eV, and at 3.15 eV all of them do, a spread of 1.24 eV. The first polarisation lies at 34° from c and the last at 37° from a, 85° apart. In between, the strongest absorption falls back to 0.12 per μm, at 2.85 eV.", "Up to 9 eV, the mean ε₂, smoothed by 0.1 eV, has 5 peaks, of which the lowest in energy and the most prominent are 0.55 at 2.2 eV, 0.86 at 3.1 eV, 1.3 at 3.8 eV and 2.4 at 5.0 eV.", "Light of 589 nm lies above the direct gap, so the index there is the real part of a complex one, which we haven't tested and which can change fast with the wavelength. The mean index doesn't rise from 656 nm to 486, where it is 1.80 and 1.68, so it has no Abbe number.", "Sunlight (AM1.5G) offers 17.6 mA/cm² above the band gap of 1.87 eV, of which a film 500 nm thick on a mirror, with no reflection at its front, absorbs 12.2. With only the radiative loss of a perfect absorber with that gap, a film's efficiency would be 17.6%.", "The remaining notes are on the crystal's structure and ground state.", "The crystal's relaxation began in space group C2/m with 17 atoms in the primitive cell, and didn't keep that symmetry.", "The magnetic order is undecided, since the lowest states are too close to rank with confidence."]}, "run_times": {"this_property": ["HSE06 single point with band energies (17 atoms, 48 k-points, bands at 7 k-points, spin-polarised): 1.9 min on 16 vCPUs (Intel Xeon).", "r²SCAN+U single point with independent-particle optics (17 atoms, 245 k-points, 121 bands, k·p interpolation between the k-points, spin-polarised): 1.7 min on 16 vCPUs (Intel Xeon).", "r²SCAN+U single point with independent-particle optics (17 atoms, 245 k-points, 1 k-point for the optics, 37 empty bands, spin-polarised): 2.0 min on 16 vCPUs (Intel Xeon).", "Together these used 90 vCPU-minutes."]}}